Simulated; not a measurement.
{"formula": "Ag2HgIrF8", "space_group": "P2/m", "property": "Mössbauer parameters", "of": {"nucleus": "193Ir"}, "method": {"name": "r²SCAN", "program": "dft", "known_error": "These runs use the DFT code's usual PAW data, as the ground state did."}, "notes": ["The hyperfine field rests on the calculated magnetic order, leaves out its orbital and dipolar parts, which can be as large, and isn't given as a value. It has hardly been tested at this nucleus, and may be several times off.", "Spin–orbit coupling is left out, which can move the gradients at and beside Hg and Ir. In our tests it moved some heavy elements' by next to nothing, and Bi's in Bi₂Se₃ by over half.", "The gradients are those of the magnetic state, whose order, uneven filling of the orbitals or slight distortion can give a site a gradient or an asymmetry that the structure's symmetry forbids.", "The gradient at Ir depends on how its open d shell is filled, which spin–orbit coupling, left out here, can change. In our tests on four salts of Fe with nearly degenerate d orbitals, the splittings were mostly 1.6 to 3 times too large.", "The remaining notes are on the crystal's structure and ground state.", "The magnetic orders were compared without spin–orbit coupling, which is strong on Ir, and can change which is lowest.", "r²SCAN can choose the wrong magnetic order, or give one to a crystal that really has none."], "caution": "The crystal's structure or ground state is in some doubt; see the notes after the results.", "structure": {"cell": {"a": 4.664, "b": 7.41, "c": 5.331, "beta": 94.24}, "sites": [["Ag", "2i", 0, 0.2574, 0], ["Hg", "1g", 0.5, 0, 0.5], ["Ir", "1h", 0.5, 0.5, 0.5], ["F", "2m", 0.1406, 0, 0.2514], ["F", "2n", 0.1502, 0.5, 0.2823], ["F", "4o", 0.3771, 0.3014, 0.7115]], "relaxed_in": "r²SCAN", "starting_structure": "a calculated one from the Alexandria database"}, "values": {"sites": {"Ir": {"isomer_shift_mm_per_s": -1.88, "quadrupole_splitting_mm_per_s": -6.4, "Vzz_1e21_V_per_m2": -41.0, "asymmetry": 0.28, "Vzz_axis": "at 85° to its shortest bond (to F)", "contact_hyperfine_field_T": null}}}, "ground_state": {"method": "r²SCAN", "program": "dft", "energy_above_hull_meV_per_atom": 12, "magnetic_order": "antiferromagnetic"}, "notes_on_the_results": {"notes": ["The parameters are for atoms at rest. Velocities are for the γ ray of 73 keV. The splitting has the sign of eQVzz, for the ground level's tabulated quadrupole moment Q of +751 mb (Stone, IAEA, INDC(NDS)-0833, 2021).", "At Ir the calculation gives a contact hyperfine field of size 43.8 T.", "The isomer shift is against Ir metal, from the density at the nucleus by a straight line that is fitted to the measured shifts of 7 sites. So few sites make the known error itself unsure, and five of them are complex ions, which we calculated in salts of our own choice.", "The remaining notes are on the crystal's structure and ground state.", "Without a U, the gap in r²SCAN of a compound with moments on an open d shell can be several times too narrow.", "We don't give the band gap with spin–orbit coupling, which is in doubt."]}, "run_times": {"this_property": ["r²SCAN single point with electric field gradients (24 atoms, 264 k-points, spin-polarised): 54 s on 16 vCPUs (Intel Xeon)."]}}